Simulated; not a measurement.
{"formula": "Ag2HgI4", "space_group": "I-4", "property": "Pockels effect", "method": {"name": "r²SCAN perturbation theory for χ⁽²⁾, the Raman tensors and the Born charges, and r²SCAN+rVV10 finite displacements for the vibrations at Γ, in a clamped cell at 0 K and at low optical frequency", "program": "The DFT code, with our own scripts for combining those by Veithen, Gonze and Ghosez's formula", "known_error": "In our tests on ten bulk crystals with gaps over 1.5 eV in r²SCAN, a main entry was typically 16% from the measured one and 0.6 to 1.3 times it, but three or four times off against films of AlN and GaN, and other entries were rougher."}, "notes": ["r is in Voigt's notation, with x, y and z along a, b and c. Symmetry gives the entries that aren't listed, and all change sign in the inverted crystal.", "Each largest value is over all polarisations of the light and directions of the field. The field's sense, which isn't given, is the one that makes r positive, and its parts' signs follow that.", "A field E changes the refractive index n by −n³rE/2.", "The tests that give the known error had no compound of Hg.", "The values leave out spin–orbit coupling.", "The remaining notes are on the crystal's structure and ground state.", "r²SCAN+rVV10 puts Cu's and Ag's filled d levels too high, so such a compound's gap is typically 1 to 2 eV too narrow, and can close.", "With spin–orbit coupling a gap in r²SCAN+rVV10 is usually too narrow, so it needn't be nearer the real one than the gap without."], "values": {"largest_r_pm_per_V": 14.5, "largest_n3r_pm_per_V": 173, "largest_n3r_over_the_permittivity_along_the_field_pm_per_V": 19.4, "of_the_largest_r": {"light_polarised": "at θ = 50° from z and φ = −41° from x", "field": "at θ = 65° from z and φ = −42° from x", "electrons_part_pm_per_V": 5.2, "ions_part_pm_per_V": 9.25, "clamped_permittivity_along_the_field": 8.91, "vibrations_that_give_most": [{"frequency_cm-1": 23, "part_pm_per_V": 3.33, "kinetic_energy": "42% on Ag, 41% on I and 17% on Hg"}, {"frequency_cm-1": 34, "part_pm_per_V": 2.75, "kinetic_energy": "43% on I, 29% on Hg and 28% on Ag"}, {"frequency_cm-1": 98, "part_pm_per_V": 2.1, "kinetic_energy": "58% on Ag and 34% on I"}]}, "r_pm_per_V": {"r41": -13.2, "r63": -10.2, "r51": 1.58, "r13": 1.28}, "electrons_parts_pm_per_V": {"r41": -4.51, "r63": -4.49, "r51": 0.77, "r13": 0.77}, "ions_parts_pm_per_V": {"r41": -8.74, "r63": -5.71, "r51": 0.8, "r13": 0.51}, "refractive_indices_for_light_polarised": {"across c": 2.29, "along c": 2.284}}, "structure": {"cell": {"a": 6.344, "c": 12.636}, "sites": [["Ag", "2a", 0, 0, 0], ["Ag", "2c", 0, 0.5, 0.25], ["Hg", "2b", 0, 0, 0.5], ["I", "8g", 0.23, 0.2703, 0.635]], "relaxed_in": "r²SCAN+rVV10", "starting_structure": "a measured one from the Crystallography Open Database"}, "ground_state": {"method": "r²SCAN+rVV10", "program": "dft", "energy_above_hull_meV_per_atom": 5, "magnetic_order": "none"}, "notes_on_the_results": {"notes": ["The electrons' response keeps r²SCAN's own gap, which is about 1.6 eV on its k-mesh, though a mesh can miss the band edges. The cell is clamped, as above its acoustic resonances, so the part that a piezoelectric strain adds is left out.", "The product n³r is largest for about the same light and field as r.", "The ratio of n³r to the clamped permittivity along the field is largest for about the same light and field as r."]}, "run_times": {"this_property": ["r²SCAN DFPT Raman tensors and χ⁽²⁾ with their ground state (7 atoms, 4×4×4 k-mesh, 6×6×6 k-mesh for the density and further k-points of its own for the field's response): 4.8 min on 16 vCPUs (AMD EPYC).", "r²SCAN+rVV10 finite-difference Γ-point phonons with their ground state (7 atoms, 75 k-points): 49 s on 16 vCPUs (AMD EPYC).", "r²SCAN DFPT permittivity and Born charges with their ground state (7 atoms, 75 k-points, further k-points of its own for the field's response): 31 s on 16 vCPUs (AMD EPYC).", "Together these used 98 vCPU-minutes."]}}